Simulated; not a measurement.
{"formula": "BaYAgTe3", "space_group": "P2_1/m", "property": "electric field gradients and quadrupole couplings", "method": {"name": "r²SCAN+rVV10", "program": "dft", "known_error": "In our tests on 74 crystals, 83 quadrupole couplings of various elements lay typically 10% from the measured ones, and within 25% four times in five, though small ones can be far off."}, "notes": ["The gradients are for atoms at rest. Vzz is the tensor's principal value of largest size. A coupling is the size of eQVzz/h, for the isotope's tabulated quadrupole moment Q (Stone, IAEA, INDC(NDS)-0833, 2021). A site's number counts its element's sites in the structure's order.", "Spin–orbit coupling is left out, which can move the gradients at and beside Te. In our tests it moved some heavy elements' by next to nothing, and Bi's in Bi₂Se₃ by over half.", "The remaining notes are on the crystal's structure and ground state.", "r²SCAN+rVV10 puts Cu's and Ag's filled d levels too high, so such a compound's gap is typically 0.6 to 1.1 eV too narrow, and can close.", "With spin–orbit coupling a gap in r²SCAN+rVV10 is usually too narrow, so it needn't be nearer the real one than the gap without."], "caution": "Some of these results are doubtful; see the notes after them.", "values": {"sites": {"Ag": {"Vzz_1e21_V_per_m2": 1.64, "asymmetry": 0.07}, "Ba": {"Vzz_1e21_V_per_m2": 2.52, "asymmetry": 0.84, "Vzz_axis": "at 64° to its shortest bond (to Te)", "isotope": "137Ba", "quadrupole_coupling_size_MHz": 14.4, "highest_NQR_line_MHz": 8.0}, "Y": {"Vzz_1e21_V_per_m2": -1.95, "asymmetry": 0.52}, "Te1": {"Vzz_1e21_V_per_m2": 11.2, "asymmetry": 0.38}, "Te2": {"Vzz_1e21_V_per_m2": -3.93, "asymmetry": 0.39}, "Te3": {"Vzz_1e21_V_per_m2": 18.2, "asymmetry": 0.81}}}, "structure": {"cell": {"a": 9.16, "b": 4.489, "c": 10.048, "beta": 105.24}, "sites": [["Ag", "2e", 0.0786, 0.25, 0.0837], ["Ba", "2e", 0.1991, 0.25, 0.7506], ["Y", "2e", 0.6776, 0.25, 0.6593], ["Te", "2e", 0.1018, 0.25, 0.3715], ["Te", "2e", 0.5543, 0.25, 0.3409], ["Te", "2e", 0.7506, 0.25, 0.9733]], "relaxed_in": "r²SCAN+rVV10", "starting_structure": "a calculated one from the Alexandria database"}, "ground_state": {"method": "r²SCAN+rVV10", "program": "dft", "energy_above_hull_meV_per_atom": 8, "magnetic_order": "none"}, "notes_on_the_results": {"notes": ["Where the asymmetry is near 1, Vzz's sign and axis say little.", "The remaining notes are on the crystal's structure and ground state.", "The crystal lies 8 meV per atom above another structure of this formula, a measured one (COD 1509226) in space group Cmcm."]}, "run_times": {"this_property": ["r²SCAN+rVV10 single point with electric field gradients (12 atoms, 100 k-points): 17 s on 16 vCPUs (AMD EPYC)."]}}